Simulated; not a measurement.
{"formula": "ThFeAsN", "space_group": "P4/nmm", "property": "magnetocrystalline anisotropy and orbital moments", "method": {"name": "r²SCAN with spin–orbit coupling, by second variation with a local stand-in for r²SCAN's exchange–correlation kernel in the spins' response", "program": "dft", "known_error": "On insulators with first-row d³ or high-spin d⁵ ions in our tests, it missed the measured anisotropy by up to 0.35 meV per magnetic atom."}, "notes": ["With so heavy an element, second variation can be a third off a self-consistent result.", "The finest k-mesh has 512 points, with 161 empty bands and a smearing of 0.05 eV.", "In the calculated order, spins are opposed in half of the Fe–Fe pairs at 2.87 Å and in all at 4.06 Å. The real crystal's pattern can be another.", "The remaining notes are on the crystal's structure and ground state.", "In square sheets of Fe in tetrahedra, r²SCAN gives moments that are too large, and often a gap. Real crystals with such sheets are mostly metals, with smaller moments or, as in FeSe and LiFeAs, no magnetic order.", "r²SCAN can choose the wrong magnetic order, or give one to a crystal that really has none."], "caution": "Some of these results are doubtful; see the notes after them.", "values": {"anisotropy_constant_MJ_per_m3": null}, "structure": {"origin_choice": 2, "cell": {"a": 4.059, "c": 8.803}, "sites": [["Th", "2c", 0.25, 0.25, 0.3683], ["Fe", "2a", 0.75, 0.25, 0], ["As", "2c", 0.25, 0.25, 0.8445], ["N", "2b", 0.75, 0.25, 0.5]], "relaxed_in": "r²SCAN", "starting_structure": "a calculated one from the Open Quantum Materials Database"}, "ground_state": {"method": "r²SCAN", "program": "dft", "energy_above_hull_meV_per_atom": 0, "magnetic_order": "antiferromagnetic"}, "notes_on_the_results": {"notes": ["None of the figures below is given as a value, since r²SCAN gives its sheets of Fe a gap and moments that are probably false, and with those it orders FeTe at ten times its measured temperature.", "Spin–orbit coupling is added to the collinear state by second variation. In r²SCAN the spin moments within atomic spheres are Fe ±2.89 μB. Without spin–orbit coupling, and on a rough k-mesh, the gap is about 0.3 eV.", "The easiest direction comes out as [1 −1 0]. Spins along [110] cost 0.236 meV per magnetic atom more, and along c, the hardest, 0.358. The barrier between the first two is K = 0.52 MJ/m³. In our tests on insulators semilocal functionals have missed by as much as this K, so which direction is easiest is in some doubt. The order has less symmetry than the crystal, and these directions are for one of its domains.", "In meV per magnetic atom, the energy along [110] less that along [1 −1 0] is made of +0.102 from spin–orbit coupling in second variation and +0.134 from the dipolar fields of every atom's moment, an anion's too (without a sample's shape). Half the change in each element's spin–orbit energy is Th +0.150, Fe −0.135, As +0.083, N +0.000. That splits what two elements cause together equally between them, and would add up to the first part if second order were exact.", "Orbital moments within atomic spheres, in second variation, with the spins along [1 −1 0] and then along [110], and positive where parallel to the atom's spin: Fe 0.074 and 0.078 μB.", "The remaining notes are on the crystal's structure and ground state.", "In its magnetic order, a distortion strains the crystal by up to 0.8%, which is averaged out in the structure that is given."]}, "run_times": {"this_property": ["r²SCAN single point with force-theorem magnetic anisotropy, 2 runs (16 atoms, 64 k-points, spin-polarised): 70 s and 3.4 min (512-point k-mesh for the non-self-consistent bands) on 16 vCPUs (Intel Xeon).", "pymatgen, Ewald sums of magnetic dipoles: 1 s on 4 vCPUs (AMD EPYC).", "Together these used 74 vCPU-minutes."]}}